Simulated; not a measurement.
{"material": "Ni₃Sb on 6H-SiC(000-1)", "family": "contacts to silicon carbide", "design": {"semiconductor": "6H-SiC", "face": "(000-1)", "contact": "Ni3Sb"}, "name": "Ni₃Sb on 6H-SiC(000-1)", "semiconductor": "6H-SiC", "semiconductor_face": "(000-1)", "contact": "Ni3Sb", "contact_structure": "relaxed from COD 1537947", "contact_space_group": "Pmmn", "spin": "none, so any magnetic order is left out", "terminating_element": null, "segregated_element": null, "method": "Periodic cells of alternating semiconductor and contact, each with two interfaces and its own orientation of the contact, which takes the strain. The learned potential PET-MAD chose each cell's endings and arrangement. Our DFT code then relaxed all but the semiconductor's middle in r²SCAN (PAW, 480 eV). A barrier joins r²SCAN's Fermi level to the bulk's HSE06 band edges through the electrostatic potential in that middle, with spin–orbit coupling in the valence edge. It is the named face's, and the interface energy is the mean of that face's and the opposite one's. The interface energy is against the bulk semiconductor and the strained contact, whose strain energy is the learned potential's, at the chemical potentials given, which are in the middle of any range that is left free, and against the pure element for any added atoms. That with no reservoir has each cell at the potentials that favour it least, of those that the two crystals allow. A relaxation has settled once its forces are under 0.12 eV/Å and the next step promises under 0.03 eV, or once they are under 0.35 eV/Å and two steps have gained under 0.03 eV.", "check_against_measurements": {"summary": "This method failed its comparison with measurements on such contacts. Against 8 published barriers of cleanly laid or reacted contacts on bare 6H-SiC, it was 0.39 eV off (root mean square), and 0.18 eV too high on average. Seven more, on oxygen-covered 3C-SiC, were 0.71 eV too low. Over all 15, the difference between two contacts was 0.51 eV off, which is worse than the 0.41 eV of predicting none, and had the right sign in only 12 of 23 pairs that differ by 0.2 eV or more. Most compounds, and interface energies, are unchecked. The calculated gaps are 0.11 to 0.14 eV under the measured ones in Hara's thesis (Kyoto University). So these values are this method's, and aren't known to be a real contact's.", "properties": {}}, "notes": ["on this polar face the barrier is rough, as the potential's slope in the semiconductor's middle is followed in a straight line to the face", "every interface is clean and at 0 K; the search lets the outer 3 to 4 Å of each crystal mix, which for a reactive metal can take up most or all of the contact, as that may be only 11 Å thick", "the search is short and can miss the lowest arrangement, and the barriers have no image lowering or band bending", "the k-mesh is shifted to leave out the zone's centre, so states at a band's very edge aren't sampled; a negative barrier means that the Fermi level lies in the band, and its size is rough", "VASP supplied the band edges' small steps from the k-mesh to the true extrema, and the spin–orbit shift", "the search could add or remove outer atoms, so the element that meets the contact needn't be the one that usually ends this face"], "electron_barrier_eV": 0.9, "hole_barrier_eV": 2.01, "hse06_band_gap_eV": 2.91, "interface_energy_J_per_m2": 1.1, "interface_energy_with_no_reservoir_J_per_m2": 1.47, "values_are": "means over the cells", "cells_without_a_result": 0, "barrier_standard_error_eV": 0.17, "barrier_standard_error_is": "from these cells' scatter", "chemical_potentials_against_the_elements_eV": {"Si": -0.36, "C": -0.36, "Ni": -0.07, "Sb": -0.2}, "cells": [{"contact_face": "(101)", "contact_strains_percent": [1.1, -0.3], "area_angstrom2": 32.8, "formula": "C32Ni25Sb8Si36", "electron_barrier_eV": 1.18, "hole_barrier_eV": 1.73, "interface_energy_J_per_m2": 1.11, "rough_electron_barrier_at_the_opposite_face_eV": 1.02, "k_mesh": [6, 4, 1], "largest_force_eV_per_angstrom": 0.108, "relaxation_settled": true, "thickest_mixed_layer_angstrom": 0.0, "contact_atoms": 33, "contact_atoms_over_3.6_angstrom_from_the_semiconductors": 21, "structure_from_the_learned_potential": {"lattice_angstrom": [[4.615, 2.664, 0.0], [-3.077, 5.329, 0.0], [0.933, 2.294, 35.035]], "species": ["Ni", "Sb", "Ni", "Ni", "Ni", "Ni", "Sb", "Ni", "Sb", "Ni", "Ni", "Si", "Si", "Si", "Si", "C", "C", "C", "C", "Si", "Si", "Si", "Si", "C", "C", "C", "C", "Si", "Si", "Si", "Si", "C", "C", "C", "C", "Si", "Si", "Si", "Si", "C", "C", "C", "C", "Si", "Si", "Si", "Si", "C", "C", "C", "C", "Si", "Si", "Si", "Si", "C", "C", "C", "C", "Si", "Si", "Si", "Si", "C", "C", "C", "C", "Si", "Si", "Si", "Si", "C", "C", "C", "C", "Si", "Si", "Si", "Si", "Ni", "Ni", "Ni", "Ni", "Ni", "Sb", "Sb", "Ni", "Ni", "Ni", "Ni", "Ni", "Sb", "Ni", "Ni", "Sb", "Ni", "Ni", "Ni", "Ni", "Sb", "Ni"], "cartesian_positions_angstrom": [[0.366, 0.765, -15.863], [2.689, 2.102, -15.843], [-0.61, 5.101, -14.799], [1.706, 6.455, -14.758], [0.724, 2.807, -14.342], [3.038, 4.166, -14.27], [0.569, 0.553, -13.155], [2.902, 1.713, -12.937], [1.024, 4.809, -12.874], [-1.331, 3.682, -12.709], [3.158, 3.867, -11.795], [-0.025, 7.086, -10.541], [-1.529, 4.356, -10.496], [0.021, 1.792, -10.285], [1.517, 4.47, -10.252], [-1.528, 6.174, -9.826], [1.513, 6.25, -9.77], [3.064, 3.534, -9.744], [0.007, 3.55, -9.712], [-1.528, 6.208, -7.901], [1.53, 6.236, -7.876], [3.078, 3.55, -7.853], [-0.002, 3.554, -7.832], [1.543, 2.653, -7.254], [0.007, 0.009, -7.254], [3.065, 5.331, -7.251], [0.0, 5.335, -7.249], [-1.543, 2.665, -5.348], [0.0, 5.333, -5.349], [0.005, 0.003, -5.351], [1.541, 2.659, -5.349], [1.538, 6.22, -4.722], [1.54, 0.887, -4.72], [3.078, 3.552, -4.724], [0.001, 3.552, -4.727], [1.538, 6.217, -2.831], [1.538, 0.888, -2.831], [3.077, 3.553, -2.831], [0.0, 3.553, -2.831], [0.0, 7.105, -2.204], [0.0, 1.776, -2.204], [1.538, 4.441, -2.204], [-1.538, 4.441, -2.204], [0.0, 7.105, -0.317], [0.0, 1.776, -0.317], [1.538, 4.441, -0.317], [-1.538, 4.441, -0.317], [-1.538, 2.664, 0.307], [0.0, 5.329, 0.307], [0.0, 0.0, 0.307], [1.538, 2.664, 0.307], [-1.538, 2.664, 2.2], [0.0, 5.329, 2.2], [0.0, 0.0, 2.2], [1.538, 2.664, 2.2], [0.0, 7.105, 2.831], [0.0, 1.776, 2.831], [1.538, 4.441, 2.831], [-1.538, 4.441, 2.831], [-0.004, 7.106, 4.708], [0.001, 1.774, 4.725], [1.539, 4.436, 4.709], [-1.536, 4.438, 4.721], [1.527, 6.212, 5.325], [1.546, 0.887, 5.361], [3.07, 3.547, 5.347], [0.01, 3.555, 5.363], [1.52, 6.215, 7.197], [3.07, 3.549, 7.235], [-1.529, 6.214, 7.253], [0.014, 3.552, 7.258], [-1.545, 2.662, 7.78], [-0.01, 0.007, 7.81], [1.55, 2.652, 7.921], [0.003, 5.327, 7.932], [-1.732, 3.014, 9.584], [-2.892, 5.027, 9.642], [1.583, 2.603, 9.834], [0.012, 5.311, 9.89], [1.922, 4.446, 11.085], [-0.189, 3.205, 11.093], [3.314, 2.053, 11.223], [1.162, 0.84, 11.24], [-2.215, 3.839, 12.622], [0.08, 5.178, 12.81], [-0.863, 1.486, 12.939], [1.468, 2.802, 12.979], [-1.9, 5.866, 14.14], [0.482, 7.234, 14.14], [-0.538, 3.518, 14.615], [1.825, 4.888, 14.619], [1.59, 2.574, 15.703], [-0.724, 1.24, 15.726], [-0.164, 5.603, 16.075], [-2.474, 4.278, 16.112], [-0.359, 3.27, 17.208], [1.95, 4.61, 17.222], [0.946, 1.026, 17.666], [3.25, 2.351, 17.672], [-0.029, 5.343, 18.769], [-2.315, 4.032, 18.775]]}, "structure_relaxed_in_r2scan": {"lattice_angstrom": [[4.615, 2.664, 0.0], [-3.077, 5.329, 0.0], [0.927, 2.295, 34.997]], "species": ["Ni", "Sb", "Ni", "Ni", "Ni", "Ni", "Sb", "Ni", "Sb", "Ni", "Ni", "Si", "Si", "Si", "Si", "C", "C", "C", "C", "Si", "Si", "Si", "Si", "C", "C", "C", "C", "Si", "Si", "Si", "Si", "C", "C", "C", "C", "Si", "Si", "Si", "Si", "C", "C", "C", "C", "Si", "Si", "Si", "Si", "C", "C", "C", "C", "Si", "Si", "Si", "Si", "C", "C", "C", "C", "Si", "Si", "Si", "Si", "C", "C", "C", "C", "Si", "Si", "Si", "Si", "C", "C", "C", "C", "Si", "Si", "Si", "Si", "Ni", "Ni", "Ni", "Ni", "Ni", "Sb", "Sb", "Ni", "Ni", "Ni", "Ni", "Ni", "Sb", "Ni", "Ni", "Sb", "Ni", "Ni", "Ni", "Ni", "Sb", "Ni"], "cartesian_positions_angstrom": [[0.397, 0.745, -15.86], [2.687, 2.123, -15.821], [-0.598, 5.109, -14.81], [1.709, 6.451, -14.756], [0.722, 2.797, -14.3], [3.048, 4.178, -14.261], [0.556, 0.52, -13.163], [2.876, 1.707, -12.969], [1.03, 4.829, -12.877], [-1.313, 3.663, -12.697], [3.144, 3.828, -11.778], [-0.027, 7.077, -10.546], [-1.537, 4.358, -10.508], [0.022, 1.796, -10.301], [1.512, 4.474, -10.263], [-1.53, 6.175, -9.822], [1.512, 6.25, -9.765], [3.066, 3.535, -9.75], [0.008, 3.553, -9.712], [-1.526, 6.208, -7.91], [1.53, 6.241, -7.885], [3.079, 3.553, -7.869], [0.003, 3.555, -7.841], [1.548, 2.655, -7.25], [0.006, 0.015, -7.25], [3.069, 5.335, -7.248], [0.004, 5.336, -7.242], [-1.542, 2.667, -5.354], [-0.0, 5.334, -5.352], [0.003, 0.006, -5.356], [1.543, 2.66, -5.355], [1.538, 6.221, -4.719], [1.539, 0.888, -4.715], [3.076, 3.554, -4.72], [0.001, 3.552, -4.723], [1.538, 6.217, -2.831], [1.538, 0.888, -2.831], [3.077, 3.553, -2.831], [0.0, 3.553, -2.831], [0.0, 7.105, -2.204], [0.0, 1.776, -2.204], [1.538, 4.441, -2.204], [-1.538, 4.441, -2.204], [0.0, 7.105, -0.317], [0.0, 1.776, -0.317], [1.538, 4.441, -0.317], [-1.538, 4.441, -0.317], [-1.538, 2.664, 0.307], [0.0, 5.329, 0.307], [0.0, 0.0, 0.307], [1.538, 2.664, 0.307], [-1.538, 2.664, 2.2], [0.0, 5.329, 2.2], [0.0, 0.0, 2.2], [1.538, 2.664, 2.2], [0.0, 7.105, 2.831], [0.0, 1.776, 2.831], [1.538, 4.441, 2.831], [-1.538, 4.441, 2.831], [-0.006, 7.109, 4.715], [-0.001, 1.775, 4.734], [1.537, 4.438, 4.716], [-1.536, 4.44, 4.73], [1.526, 6.216, 5.325], [1.546, 0.889, 5.361], [3.068, 3.55, 5.349], [0.01, 3.556, 5.364], [1.526, 6.224, 7.203], [3.073, 3.557, 7.249], [-1.528, 6.215, 7.26], [0.014, 3.554, 7.269], [-1.544, 2.671, 7.79], [-0.009, 0.014, 7.817], [1.552, 2.651, 7.924], [0.009, 5.331, 7.929], [-1.755, 3.026, 9.602], [-2.913, 5.025, 9.654], [1.587, 2.586, 9.832], [0.043, 5.314, 9.884], [1.942, 4.412, 11.09], [-0.174, 3.217, 11.078], [3.299, 2.074, 11.245], [1.2, 0.829, 11.226], [-2.209, 3.828, 12.589], [0.099, 5.168, 12.788], [-0.859, 1.498, 12.933], [1.462, 2.797, 12.979], [-1.895, 5.859, 14.096], [0.49, 7.232, 14.101], [-0.534, 3.518, 14.599], [1.835, 4.89, 14.61], [1.595, 2.564, 15.666], [-0.728, 1.251, 15.709], [-0.165, 5.599, 16.046], [-2.475, 4.289, 16.084], [-0.361, 3.275, 17.185], [1.951, 4.623, 17.202], [0.96, 1.024, 17.651], [3.251, 2.349, 17.636], [-0.014, 5.336, 18.74], [-2.32, 4.048, 18.744]]}}, {"contact_face": "(001)", "contact_strains_percent": [1.1, -3.4], "area_angstrom2": 65.6, "formula": "C72Ni59Sb18Si80", "electron_barrier_eV": 0.91, "hole_barrier_eV": 2.0, "interface_energy_J_per_m2": 0.97, "rough_electron_barrier_at_the_opposite_face_eV": 1.02, "k_mesh": [6, 2, 1], "largest_force_eV_per_angstrom": 0.052, "relaxation_settled": true, "thickest_mixed_layer_angstrom": 0.0, "contact_atoms": 77, "contact_atoms_over_3.6_angstrom_from_the_semiconductors": 48, "structure_from_the_learned_potential": {"lattice_angstrom": [[4.615, 2.664, 0.0], [-6.153, 10.658, 0.0], [-1.827, 0.714, 39.411]], "species": ["Ni", "Ni", "Ni", "Ni", "Ni", "Ni", "Ni", "Ni", "Sb", "Ni", "Sb", "Sb", "Sb", "Sb", "Sb", "Ni", "Ni", "Ni", "Ni", "Ni", "Ni", "Ni", "Ni", "Ni", "Si", "Si", "Si", "Si", "Si", "Si", "Si", "Si", "C", "C", "C", "C", "C", "C", "C", "C", "Si", "Si", "Si", "Si", "Si", "Si", "Si", "Si", "C", "C", "C", "C", "C", "C", "C", "C", "Si", "Si", "Si", "Si", "Si", "Si", "Si", "Si", "C", "C", "C", "C", "C", "C", "C", "C", "Si", "Si", "Si", "Si", "Si", "Si", "Si", "Si", "C", "C", "C", "C", "C", "C", "C", "C", "Si", "Si", "Si", "Si", "Si", "Si", "Si", "Si", "C", "C", "C", "C", "C", "C", "C", "C", "Si", "Si", "Si", "Si", "Si", "Si", "Si", "Si", "C", "C", "C", "C", "C", "C", "C", "C", "Si", "Si", "Si", "Si", "Si", "Si", "Si", "Si", "C", "C", "C", "C", "C", "C", "C", "C", "Si", "Si", "Si", "Si", "Si", "Si", "Si", "Si", "C", "C", "C", "C", "C", "C", "C", "C", "Si", "Si", "Si", "Si", "Si", "Si", "Si", "Si", "C", "C", "C", "C", "C", "C", "C", "C", "Si", "Si", "Si", "Si", "Si", "Si", "Si", "Si", "Ni", "Ni", "Ni", "Ni", "Ni", "Ni", "Ni", "Ni", "Ni", "Ni", "Ni", "Ni", "Ni", "Ni", "Sb", "Sb", "Sb", "Sb", "Sb", "Sb", "Ni", "Ni", "Ni", "Ni", "Ni", "Ni", "Ni", "Ni", "Ni", "Ni", "Ni", "Ni", "Ni", "Ni", "Ni", "Ni", "Ni", "Ni", "Sb", "Sb", "Sb", "Sb", "Sb", "Sb", "Ni", "Ni", "Ni", "Ni", "Ni", "Ni", "Ni", "Ni", "Ni"], "cartesian_positions_angstrom": [[-0.647, 4.963, -15.369], [1.684, 6.309, -15.35], [-2.716, 8.532, -15.322], [1.41, 1.386, -15.322], [-0.396, 9.824, -15.313], [3.688, 2.749, -15.314], [-0.532, 7.406, -14.738], [1.526, 3.841, -14.738], [-4.934, 9.592, -14.686], [-2.568, 10.958, -14.646], [-0.743, 2.533, -14.652], [-2.798, 6.094, -14.652], [0.515, 5.631, -13.138], [-1.553, 9.16, -13.021], [2.535, 2.08, -13.024], [-1.73, 4.337, -12.851], [-3.834, 7.777, -12.777], [0.197, 0.796, -12.778], [-3.85, 10.22, -12.545], [2.66, 4.572, -12.443], [0.669, 8.019, -12.444], [-1.605, 6.733, -12.138], [0.408, 3.247, -12.134], [-1.558, 11.541, -11.893], [-1.584, 4.415, -10.554], [-0.012, 1.698, -10.489], [-3.153, 7.137, -10.49], [-4.57, 9.798, -10.42], [0.006, 7.149, -10.39], [1.576, 4.428, -10.388], [-3.07, 12.407, -10.26], [-1.56, 9.792, -10.26], [-1.564, 6.212, -9.86], [-0.019, 3.536, -9.859], [1.522, 6.21, -9.781], [-3.082, 8.881, -9.731], [3.086, 3.526, -9.73], [-4.62, 11.545, -9.731], [-0.021, 8.907, -9.73], [-1.51, 11.565, -9.694], [-0.004, 3.549, -7.93], [-1.545, 6.218, -7.93], [1.538, 6.219, -7.894], [-3.077, 8.879, -7.846], [1.535, 0.892, -7.846], [3.08, 3.553, -7.844], [0.002, 8.887, -7.844], [-1.525, 11.555, -7.808], [-0.008, 5.326, -7.296], [-1.535, 2.67, -7.268], [-3.07, 5.331, -7.268], [-1.536, 7.983, -7.254], [1.529, 2.673, -7.254], [-3.072, 10.662, -7.232], [0.003, 0.006, -7.22], [-4.61, 7.995, -7.22], [-4.612, 7.992, -5.332], [-3.077, 10.658, -5.338], [-3.07, 5.329, -5.363], [-1.536, 7.986, -5.353], [-1.537, 2.671, -5.362], [-0.001, 5.328, -5.377], [-0.0, 0.004, -5.332], [1.533, 2.672, -5.354], [-1.538, 11.546, -4.712], [1.539, 0.893, -4.717], [0.003, 8.877, -4.723], [-3.072, 8.88, -4.717], [1.536, 6.217, -4.734], [-1.535, 6.213, -4.727], [3.074, 3.558, -4.723], [-0.002, 3.557, -4.727], [-1.538, 11.546, -2.831], [1.538, 0.888, -2.831], [0.0, 8.882, -2.831], [-3.077, 8.882, -2.831], [1.538, 6.217, -2.831], [-1.538, 6.217, -2.831], [3.077, 3.553, -2.831], [0.0, 3.553, -2.831], [-3.077, 12.434, -2.204], [0.0, 1.776, -2.204], [-1.538, 9.77, -2.204], [-4.615, 9.77, -2.204], [0.0, 7.105, -2.204], [-3.077, 7.105, -2.204], [1.538, 4.441, -2.204], [-1.538, 4.441, -2.204], [-3.077, 12.434, -0.317], [0.0, 1.776, -0.317], [-1.538, 9.77, -0.317], [-4.615, 9.77, -0.317], [0.0, 7.105, -0.317], [-3.077, 7.105, -0.317], [1.538, 4.441, -0.317], [-1.538, 4.441, -0.317], [-4.615, 7.993, 0.307], [-3.077, 10.658, 0.307], [-3.077, 5.329, 0.307], [-1.538, 7.993, 0.307], [-1.538, 2.664, 0.307], [0.0, 5.329, 0.307], [0.0, 0.0, 0.307], [1.538, 2.664, 0.307], [-4.615, 7.993, 2.2], [-3.077, 10.658, 2.2], [-3.077, 5.329, 2.2], [-1.538, 7.993, 2.2], [-1.538, 2.664, 2.2], [0.0, 5.329, 2.2], [0.0, 0.0, 2.2], [1.538, 2.664, 2.2], [-3.077, 12.434, 2.831], [0.0, 1.776, 2.831], [-1.538, 9.77, 2.831], [-4.615, 9.77, 2.831], [0.0, 7.105, 2.831], [-3.077, 7.105, 2.831], [1.538, 4.441, 2.831], [-1.538, 4.441, 2.831], [-3.074, 12.434, 4.712], [0.002, 1.775, 4.715], [-1.538, 9.767, 4.716], [-4.613, 9.77, 4.715], [-0.002, 7.102, 4.72], [-3.08, 7.102, 4.719], [1.537, 4.439, 4.716], [-1.541, 4.436, 4.719], [-1.536, 11.544, 5.341], [1.544, 0.89, 5.344], [-0.004, 8.878, 5.355], [-3.076, 8.88, 5.349], [1.535, 6.212, 5.355], [-1.542, 6.212, 5.349], [3.077, 3.553, 5.341], [0.0, 3.551, 5.349], [-1.532, 11.546, 7.22], [3.082, 3.554, 7.22], [-1.552, 6.206, 7.231], [0.002, 3.55, 7.233], [1.551, 0.893, 7.226], [-3.075, 8.881, 7.232], [1.531, 6.208, 7.241], [-0.008, 8.876, 7.242], [0.009, 0.002, 7.83], [-4.612, 7.996, 7.865], [-1.532, 2.661, 7.865], [1.526, 7.983, 7.873], [-3.065, 10.659, 7.868], [1.548, 2.67, 7.868], [-0.019, 5.324, 7.873], [-1.549, 7.975, 7.873], [-6.131, 10.666, 9.702], [-4.615, 8.015, 9.752], [-1.516, 2.647, 9.751], [1.508, 7.97, 9.761], [-0.041, 5.312, 9.763], [-1.569, 7.959, 9.763], [-3.05, 10.674, 9.761], [1.57, 2.672, 9.761], [-0.042, 8.885, 10.345], [1.525, 6.171, 10.345], [1.553, 0.892, 10.353], [3.119, 3.551, 10.383], [-1.514, 11.578, 10.384], [-3.067, 8.895, 10.404], [0.022, 3.547, 10.404], [-1.599, 6.177, 10.458], [-0.232, 8.988, 12.181], [1.517, 5.961, 12.184], [1.341, 0.771, 12.222], [3.418, 3.428, 12.266], [-1.474, 11.902, 12.267], [-2.898, 8.959, 12.286], [0.159, 3.669, 12.286], [-1.857, 6.028, 12.392], [1.013, 7.69, 13.444], [2.843, 1.641, 13.556], [-1.347, 7.772, 13.627], [-3.677, 7.426, 13.619], [-1.558, 3.762, 13.621], [-0.093, 5.606, 13.635], [-1.635, 10.237, 13.644], [1.897, 4.123, 13.645], [0.224, 1.999, 13.704], [-4.307, 9.85, 13.71], [-2.161, 5.866, 15.107], [-2.568, 8.334, 15.656], [1.687, 0.974, 15.628], [-0.237, 4.288, 15.674], [4.1, 2.369, 15.642], [1.884, 5.854, 15.739], [-0.143, 9.368, 15.74], [0.75, 2.731, 17.307], [-1.296, 6.356, 17.342], [-3.414, 9.944, 17.312], [3.041, 4.118, 17.317], [0.996, 7.682, 17.289], [-1.067, 11.235, 17.319], [0.561, 0.325, 17.984], [-1.463, 3.871, 17.991], [-3.531, 7.457, 17.988], [2.944, 1.702, 17.948], [0.853, 5.207, 17.989], [-1.219, 8.793, 17.988], [-0.407, 2.124, 19.545], [-2.462, 5.685, 19.531], [-4.518, 9.245, 19.546], [1.865, 3.438, 19.538], [-0.167, 7.011, 19.544], [-2.244, 10.557, 19.539], [1.755, 1.015, 20.182], [-0.298, 4.563, 20.189], [-2.352, 8.12, 20.189], [4.055, 2.342, 20.225], [2.011, 5.89, 20.21], [-0.047, 9.456, 20.209], [0.724, 2.787, 21.845], [-1.315, 6.346, 21.83], [-3.377, 9.891, 21.846], [3.033, 4.113, 21.863], [0.986, 7.675, 21.836], [-1.075, 11.228, 21.863], [0.585, 0.338, 22.522], [-1.459, 3.89, 22.498], [-3.514, 7.45, 22.498], [2.893, 1.669, 22.513], [0.875, 5.237, 22.515], [-1.18, 8.796, 22.515]]}, "structure_relaxed_in_r2scan": {"lattice_angstrom": [[4.615, 2.664, 0.0], [-6.153, 10.658, 0.0], [-1.803, 0.731, 39.42]], "species": ["Ni", "Ni", "Ni", "Ni", "Ni", "Ni", "Ni", "Ni", "Sb", "Ni", "Sb", "Sb", "Sb", "Sb", "Sb", "Ni", "Ni", "Ni", "Ni", "Ni", "Ni", "Ni", "Ni", "Ni", "Si", "Si", "Si", "Si", "Si", "Si", "Si", "Si", "C", "C", "C", "C", "C", "C", "C", "C", "Si", "Si", "Si", "Si", "Si", "Si", "Si", "Si", "C", "C", "C", "C", "C", "C", "C", "C", "Si", "Si", "Si", "Si", "Si", "Si", "Si", "Si", "C", "C", "C", "C", "C", "C", "C", "C", "Si", "Si", "Si", "Si", "Si", "Si", "Si", "Si", "C", "C", "C", "C", "C", "C", "C", "C", "Si", "Si", "Si", "Si", "Si", "Si", "Si", "Si", "C", "C", "C", "C", "C", "C", "C", "C", "Si", "Si", "Si", "Si", "Si", "Si", "Si", "Si", "C", "C", "C", "C", "C", "C", "C", "C", "Si", "Si", "Si", "Si", "Si", "Si", "Si", "Si", "C", "C", "C", "C", "C", "C", "C", "C", "Si", "Si", "Si", "Si", "Si", "Si", "Si", "Si", "C", "C", "C", "C", "C", "C", "C", "C", "Si", "Si", "Si", "Si", "Si", "Si", "Si", "Si", "C", "C", "C", "C", "C", "C", "C", "C", "Si", "Si", "Si", "Si", "Si", "Si", "Si", "Si", "Ni", "Ni", "Ni", "Ni", "Ni", "Ni", "Ni", "Ni", "Ni", "Ni", "Ni", "Ni", "Ni", "Ni", "Sb", "Sb", "Sb", "Sb", "Sb", "Sb", "Ni", "Ni", "Ni", "Ni", "Ni", "Ni", "Ni", "Ni", "Ni", "Ni", "Ni", "Ni", "Ni", "Ni", "Ni", "Ni", "Ni", "Ni", "Sb", "Sb", "Sb", "Sb", "Sb", "Sb", "Ni", "Ni", "Ni", "Ni", "Ni", "Ni", "Ni", "Ni", "Ni"], "cartesian_positions_angstrom": [[-0.677, 4.944, -15.409], [1.676, 6.301, -15.373], [-2.748, 8.528, -15.343], [1.392, 1.356, -15.343], [-0.406, 9.808, -15.317], [3.672, 2.745, -15.317], [-0.559, 7.398, -14.772], [1.508, 3.818, -14.772], [-4.971, 9.569, -14.665], [-2.604, 10.936, -14.679], [-0.75, 2.523, -14.648], [-2.81, 6.089, -14.648], [0.488, 5.615, -13.219], [-1.571, 9.151, -13.051], [2.521, 2.065, -13.051], [-1.723, 4.338, -12.877], [-3.827, 7.736, -12.76], [0.167, 0.819, -12.76], [-3.856, 10.213, -12.566], [2.604, 4.573, -12.469], [0.644, 7.968, -12.468], [-1.597, 6.71, -12.128], [0.393, 3.263, -12.122], [-1.585, 11.522, -11.837], [-1.58, 4.419, -10.561], [-0.005, 1.692, -10.486], [-3.153, 7.145, -10.486], [-4.554, 9.806, -10.432], [0.008, 7.152, -10.39], [1.582, 4.428, -10.389], [-3.077, 12.418, -10.256], [-1.553, 9.78, -10.256], [-1.56, 6.214, -9.849], [-0.014, 3.538, -9.849], [1.526, 6.212, -9.788], [-3.079, 8.882, -9.72], [3.092, 3.531, -9.718], [-4.617, 11.546, -9.72], [-0.012, 8.908, -9.718], [-1.503, 11.568, -9.709], [-0.0, 3.55, -7.928], [-1.542, 6.22, -7.928], [1.539, 6.219, -7.9], [-3.073, 8.88, -7.845], [1.538, 0.894, -7.845], [3.085, 3.555, -7.843], [0.005, 8.889, -7.843], [-1.523, 11.556, -7.824], [-0.004, 5.327, -7.287], [-1.534, 2.674, -7.262], [-3.067, 5.33, -7.262], [-1.533, 7.985, -7.247], [1.533, 2.675, -7.247], [-3.069, 10.663, -7.23], [0.006, 0.005, -7.216], [-4.609, 7.998, -7.216], [-4.611, 7.994, -5.333], [-3.073, 10.66, -5.34], [-3.069, 5.329, -5.361], [-1.534, 7.986, -5.352], [-1.535, 2.672, -5.361], [-0.001, 5.329, -5.375], [0.002, 0.004, -5.333], [1.534, 2.672, -5.352], [-1.536, 11.548, -4.709], [1.541, 0.894, -4.714], [0.004, 8.878, -4.72], [-3.07, 8.882, -4.714], [1.537, 6.217, -4.731], [-1.534, 6.214, -4.722], [3.075, 3.559, -4.72], [-0.001, 3.558, -4.722], [-1.538, 11.546, -2.831], [1.538, 0.888, -2.831], [0.0, 8.882, -2.831], [-3.077, 8.882, -2.831], [1.538, 6.217, -2.831], [-1.538, 6.217, -2.831], [3.077, 3.553, -2.831], [0.0, 3.553, -2.831], [-3.077, 12.434, -2.204], [0.0, 1.776, -2.204], [-1.538, 9.77, -2.204], [-4.615, 9.77, -2.204], [0.0, 7.105, -2.204], [-3.077, 7.105, -2.204], [1.538, 4.441, -2.204], [-1.538, 4.441, -2.204], [-3.077, 12.434, -0.317], [0.0, 1.776, -0.317], [-1.538, 9.77, -0.317], [-4.615, 9.77, -0.317], [0.0, 7.105, -0.317], [-3.077, 7.105, -0.317], [1.538, 4.441, -0.317], [-1.538, 4.441, -0.317], [-4.615, 7.993, 0.307], [-3.077, 10.658, 0.307], [-3.077, 5.329, 0.307], [-1.538, 7.993, 0.307], [-1.538, 2.664, 0.307], [0.0, 5.329, 0.307], [0.0, 0.0, 0.307], [1.538, 2.664, 0.307], [-4.615, 7.993, 2.2], [-3.077, 10.658, 2.2], [-3.077, 5.329, 2.2], [-1.538, 7.993, 2.2], [-1.538, 2.664, 2.2], [0.0, 5.329, 2.2], [0.0, 0.0, 2.2], [1.538, 2.664, 2.2], [-3.077, 12.434, 2.831], [0.0, 1.776, 2.831], [-1.538, 9.77, 2.831], [-4.615, 9.77, 2.831], [0.0, 7.105, 2.831], [-3.077, 7.105, 2.831], [1.538, 4.441, 2.831], [-1.538, 4.441, 2.831], [-3.073, 12.436, 4.714], [0.002, 1.777, 4.716], [-1.538, 9.768, 4.717], [-4.612, 9.771, 4.716], [-0.003, 7.103, 4.722], [-3.08, 7.104, 4.72], [1.538, 4.442, 4.717], [-1.54, 4.438, 4.72], [-1.536, 11.544, 5.339], [1.545, 0.892, 5.342], [-0.003, 8.879, 5.355], [-3.076, 8.882, 5.348], [1.535, 6.215, 5.354], [-1.544, 6.213, 5.348], [3.077, 3.555, 5.339], [0.001, 3.552, 5.348], [-1.532, 11.547, 7.222], [3.081, 3.556, 7.222], [-1.552, 6.208, 7.234], [0.003, 3.551, 7.236], [1.551, 0.895, 7.228], [-3.076, 8.884, 7.236], [1.532, 6.211, 7.246], [-0.008, 8.878, 7.246], [0.008, 0.004, 7.823], [-4.612, 8.001, 7.863], [-1.53, 2.662, 7.863], [1.526, 7.986, 7.875], [-3.065, 10.663, 7.866], [1.549, 2.672, 7.866], [-0.019, 5.325, 7.869], [-1.55, 7.978, 7.869], [-6.132, 10.67, 9.695], [-4.617, 8.02, 9.756], [-1.515, 2.648, 9.756], [1.511, 7.977, 9.772], [-0.039, 5.315, 9.765], [-1.569, 7.965, 9.764], [-3.051, 10.68, 9.767], [1.57, 2.674, 9.767], [-0.044, 8.892, 10.343], [1.526, 6.173, 10.344], [1.549, 0.893, 10.353], [3.124, 3.551, 10.385], [-1.515, 11.586, 10.385], [-3.066, 8.902, 10.402], [0.024, 3.55, 10.403], [-1.593, 6.184, 10.455], [-0.23, 9.002, 12.178], [1.529, 5.957, 12.178], [1.312, 0.756, 12.214], [3.416, 3.41, 12.274], [-1.491, 11.91, 12.274], [-2.897, 8.939, 12.283], [0.141, 3.678, 12.284], [-1.845, 6.039, 12.394], [1.016, 7.691, 13.407], [2.795, 1.613, 13.566], [-1.336, 7.78, 13.63], [-3.665, 7.421, 13.623], [-1.558, 3.773, 13.624], [-0.082, 5.61, 13.63], [-1.654, 10.233, 13.64], [1.884, 4.108, 13.64], [0.216, 2.006, 13.707], [-4.306, 9.84, 13.707], [-2.184, 5.847, 15.112], [-2.592, 8.356, 15.646], [1.663, 0.96, 15.638], [-0.217, 4.244, 15.651], [4.074, 2.355, 15.62], [1.883, 5.859, 15.72], [-0.139, 9.361, 15.72], [0.754, 2.726, 17.309], [-1.3, 6.355, 17.307], [-3.416, 9.95, 17.31], [3.055, 4.133, 17.287], [0.989, 7.677, 17.289], [-1.047, 11.239, 17.286], [0.559, 0.324, 17.979], [-1.461, 3.88, 17.975], [-3.524, 7.454, 17.974], [2.952, 1.706, 17.908], [0.848, 5.199, 17.956], [-1.227, 8.794, 17.956], [-0.406, 2.127, 19.548], [-2.458, 5.687, 19.521], [-4.515, 9.244, 19.548], [1.889, 3.446, 19.514], [-0.168, 7.01, 19.516], [-2.225, 10.573, 19.513], [1.768, 1.021, 20.164], [-0.29, 4.559, 20.175], [-2.351, 8.129, 20.175], [4.058, 2.344, 20.226], [2.01, 5.894, 20.193], [-0.045, 9.453, 20.193], [0.736, 2.791, 21.833], [-1.309, 6.35, 21.808], [-3.369, 9.901, 21.832], [3.029, 4.116, 21.873], [0.99, 7.678, 21.823], [-1.075, 11.225, 21.873], [0.578, 0.334, 22.514], [-1.451, 3.886, 22.485], [-3.515, 7.46, 22.485], [2.894, 1.672, 22.52], [0.882, 5.25, 22.507], [-1.167, 8.798, 22.507]]}}, {"contact_face": "(011)", "contact_strains_percent": [1.9, -4.1], "area_angstrom2": 57.4, "formula": "C56Ni48Sb16Si63", "electron_barrier_eV": 1.08, "hole_barrier_eV": 1.82, "interface_energy_J_per_m2": 0.93, "rough_electron_barrier_at_the_opposite_face_eV": 1.08, "k_mesh": [4, 4, 1], "largest_force_eV_per_angstrom": 0.104, "relaxation_settled": true, "thickest_mixed_layer_angstrom": 0.0, "contact_atoms": 64, "contact_atoms_over_3.6_angstrom_from_the_semiconductors": 44, "structure_from_the_learned_potential": {"lattice_angstrom": [[6.153, 5.329, 0.0], [-7.692, 2.664, 0.0], [-1.003, 3.476, 36.596]], "species": ["Ni", "Ni", "Ni", "Ni", "Ni", "Ni", "Ni", "Ni", "Ni", "Sb", "Sb", "Ni", "Sb", "Sb", "Ni", "Ni", "Si", "Si", "Si", "Si", "Si", "Si", "Si", "C", "C", "C", "C", "C", "C", "C", "Si", "Si", "Si", "Si", "Si", "Si", "Si", "C", "C", "C", "C", "C", "C", "C", "Si", "Si", "Si", "Si", "Si", "Si", "Si", "C", "C", "C", "C", "C", "C", "C", "Si", "Si", "Si", "Si", "Si", "Si", "Si", "C", "C", "C", "C", "C", "C", "C", "Si", "Si", "Si", "Si", "Si", "Si", "Si", "C", "C", "C", "C", "C", "C", "C", "Si", "Si", "Si", "Si", "Si", "Si", "Si", "C", "C", "C", "C", "C", "C", "C", "Si", "Si", "Si", "Si", "Si", "Si", "Si", "C", "C", "C", "C", "C", "C", "C", "Si", "Si", "Si", "Si", "Si", "Si", "Si", "C", "C", "C", "C", "C", "C", "C", "Si", "Si", "Si", "Si", "Si", "Si", "Si", "Ni", "Ni", "Ni", "Ni", "Ni", "Ni", "Ni", "Ni", "Ni", "Ni", "Sb", "Sb", "Sb", "Sb", "Ni", "Ni", "Ni", "Ni", "Ni", "Ni", "Ni", "Ni", "Ni", "Ni", "Ni", "Ni", "Sb", "Sb", "Sb", "Sb", "Ni", "Ni", "Ni", "Ni", "Ni", "Ni", "Ni", "Ni", "Ni", "Ni", "Ni", "Ni", "Sb", "Sb", "Sb", "Sb", "Ni", "Ni"], "cartesian_positions_angstrom": [[-3.835, 4.612, -15.384], [0.013, 3.294, -15.309], [-1.468, 5.383, -15.002], [2.473, 3.988, -14.963], [-4.647, 2.317, -14.439], [-0.814, 0.887, -14.368], [-2.258, 2.986, -14.223], [1.587, 1.63, -14.202], [0.686, 5.261, -13.753], [-0.616, 7.287, -12.997], [3.048, 6.2, -12.988], [4.604, 4.203, -12.828], [-3.983, 4.452, -12.868], [-0.102, 2.806, -12.769], [-1.535, 4.808, -12.657], [2.15, 3.826, -12.537], [4.618, 4.4, -10.51], [-1.523, 4.475, -10.438], [1.552, 4.391, -10.425], [-3.082, 1.748, -10.409], [-0.037, 7.119, -10.381], [-0.024, 1.828, -10.323], [-4.6, 4.438, -10.317], [1.516, 6.207, -9.822], [-1.54, 0.864, -9.811], [-6.165, 3.573, -9.789], [-3.057, 3.527, -9.778], [-1.548, 6.236, -9.749], [3.103, 3.545, -9.733], [-0.005, 3.582, -9.713], [1.529, 6.215, -7.892], [-1.542, 0.882, -7.887], [-1.542, 6.223, -7.868], [-3.067, 3.544, -7.871], [3.087, 3.553, -7.852], [-6.158, 3.562, -7.859], [0.001, 3.565, -7.847], [-4.617, 2.663, -7.267], [3.073, 5.334, -7.263], [-0.004, 0.006, -7.254], [-1.536, 2.656, -7.252], [-3.069, 5.322, -7.246], [-0.001, 5.34, -7.244], [1.542, 2.67, -7.242], [-4.614, 2.663, -5.355], [-3.074, 5.326, -5.347], [-1.538, 2.661, -5.35], [0.001, 5.334, -5.347], [-0.001, 0.002, -5.35], [1.54, 2.665, -5.344], [3.076, 5.333, -5.354], [-6.152, 3.551, -4.723], [3.079, 3.555, -4.724], [-3.077, 3.55, -4.724], [-1.538, 6.219, -4.722], [-1.539, 0.887, -4.722], [-0.001, 3.553, -4.723], [1.539, 6.219, -4.722], [-6.153, 3.553, -2.831], [3.077, 3.553, -2.831], [-3.077, 3.553, -2.831], [-1.538, 6.217, -2.831], [-1.538, 0.888, -2.831], [0.0, 3.553, -2.831], [1.538, 6.217, -2.831], [0.0, 1.776, -2.204], [1.538, 4.441, -2.204], [-4.615, 4.441, -2.204], [4.615, 4.441, -2.204], [-3.077, 1.776, -2.204], [-1.538, 4.441, -2.204], [0.0, 7.105, -2.204], [0.0, 1.776, -0.317], [1.538, 4.441, -0.317], [-4.615, 4.441, -0.317], [4.615, 4.441, -0.317], [-3.077, 1.776, -0.317], [-1.538, 4.441, -0.317], [0.0, 7.105, -0.317], [-4.615, 2.664, 0.307], [-3.077, 5.329, 0.307], [-1.538, 2.664, 0.307], [0.0, 5.329, 0.307], [0.0, 0.0, 0.307], [1.538, 2.664, 0.307], [3.077, 5.329, 0.307], [-4.615, 2.664, 2.2], [-3.077, 5.329, 2.2], [-1.538, 2.664, 2.2], [0.0, 5.329, 2.2], [0.0, 0.0, 2.2], [1.538, 2.664, 2.2], [3.077, 5.329, 2.2], [0.0, 1.776, 2.831], [1.538, 4.441, 2.831], [-4.615, 4.441, 2.831], [4.615, 4.441, 2.831], [-3.077, 1.776, 2.831], [-1.538, 4.441, 2.831], [0.0, 7.105, 2.831], [-0.001, 1.775, 4.719], [1.526, 4.438, 4.711], [-4.621, 4.439, 4.714], [4.621, 4.445, 4.716], [-3.07, 1.769, 4.718], [-1.538, 4.431, 4.718], [0.006, 7.11, 4.714], [-6.162, 3.557, 5.365], [3.067, 3.561, 5.312], [-3.083, 3.543, 5.342], [-1.523, 6.212, 5.331], [-1.527, 0.893, 5.374], [-0.005, 3.538, 5.376], [1.542, 6.213, 5.345], [3.067, 3.578, 7.174], [-1.519, 6.202, 7.203], [1.555, 6.206, 7.227], [-3.1, 3.549, 7.224], [-6.18, 3.557, 7.263], [-0.004, 3.515, 7.281], [-1.522, 0.903, 7.279], [-3.088, 5.343, 7.737], [-4.654, 2.653, 7.838], [0.032, 5.295, 7.849], [3.102, 5.347, 7.852], [1.581, 2.675, 7.904], [-1.54, 7.942, 7.908], [-1.59, 2.693, 7.948], [-3.255, 5.677, 9.538], [-4.868, 2.654, 9.681], [0.151, 5.063, 9.694], [3.431, 5.279, 9.728], [1.911, 2.773, 9.834], [-1.636, 7.592, 9.829], [-1.879, 2.892, 9.89], [-1.685, 5.141, 10.893], [-4.018, 4.202, 10.969], [-6.472, 3.649, 10.976], [0.008, 3.16, 10.991], [-3.454, 1.7, 11.009], [1.849, 4.72, 11.124], [-1.188, 1.056, 11.152], [0.226, 6.674, 11.146], [-2.093, 3.408, 12.495], [1.857, 2.563, 12.665], [-3.415, 5.704, 13.001], [0.223, 4.466, 13.118], [-6.713, 2.673, 13.367], [-2.913, 1.203, 13.41], [-0.446, 2.039, 13.715], [-4.304, 3.406, 13.727], [2.468, 4.321, 14.381], [-1.384, 5.717, 14.474], [4.886, 5.03, 14.664], [1.008, 6.39, 14.728], [1.668, 1.982, 15.113], [-2.177, 3.321, 15.082], [0.207, 4.019, 15.6], [-3.632, 5.345, 15.549], [-0.702, 7.616, 16.095], [3.143, 6.256, 16.065], [-0.613, 1.667, 16.381], [-4.438, 2.994, 16.39], [-1.518, 5.267, 16.973], [2.344, 3.933, 16.932], [4.748, 4.681, 17.266], [0.897, 6.008, 17.288], [1.513, 1.562, 17.791], [-2.332, 2.89, 17.824], [-3.784, 4.917, 18.189], [0.061, 3.587, 18.192], [-0.831, 7.238, 18.65], [3.021, 5.903, 18.628], [-0.745, 1.283, 18.968], [-4.578, 2.603, 18.975], [-1.671, 4.806, 19.575], [2.177, 3.472, 19.534], [4.596, 4.219, 19.856], [0.736, 5.557, 19.863], [-2.47, 2.514, 20.42], [-6.304, 3.841, 20.354], [-3.916, 4.564, 20.788], [-0.057, 3.232, 20.763]]}, "structure_relaxed_in_r2scan": {"lattice_angstrom": [[6.153, 5.329, 0.0], [-7.692, 2.664, 0.0], [-0.993, 3.483, 36.558]], "species": ["Ni", "Ni", "Ni", "Ni", "Ni", "Ni", "Ni", "Ni", "Ni", "Sb", "Sb", "Ni", "Sb", "Sb", "Ni", "Ni", "Si", "Si", "Si", "Si", "Si", "Si", "Si", "C", "C", "C", "C", "C", "C", "C", "Si", "Si", "Si", "Si", "Si", "Si", "Si", "C", "C", "C", "C", "C", "C", "C", "Si", "Si", "Si", "Si", "Si", "Si", "Si", "C", "C", "C", "C", "C", "C", "C", "Si", "Si", "Si", "Si", "Si", "Si", "Si", "C", "C", "C", "C", "C", "C", "C", "Si", "Si", "Si", "Si", "Si", "Si", "Si", "C", "C", "C", "C", "C", "C", "C", "Si", "Si", "Si", "Si", "Si", "Si", "Si", "C", "C", "C", "C", "C", "C", "C", "Si", "Si", "Si", "Si", "Si", "Si", "Si", "C", "C", "C", "C", "C", "C", "C", "Si", "Si", "Si", "Si", "Si", "Si", "Si", "C", "C", "C", "C", "C", "C", "C", "Si", "Si", "Si", "Si", "Si", "Si", "Si", "Ni", "Ni", "Ni", "Ni", "Ni", "Ni", "Ni", "Ni", "Ni", "Ni", "Sb", "Sb", "Sb", "Sb", "Ni", "Ni", "Ni", "Ni", "Ni", "Ni", "Ni", "Ni", "Ni", "Ni", "Ni", "Ni", "Sb", "Sb", "Sb", "Sb", "Ni", "Ni", "Ni", "Ni", "Ni", "Ni", "Ni", "Ni", "Ni", "Ni", "Ni", "Ni", "Sb", "Sb", "Sb", "Sb", "Ni", "Ni"], "cartesian_positions_angstrom": [[-3.838, 4.583, -15.383], [0.012, 3.275, -15.306], [-1.483, 5.376, -15.017], [2.482, 3.962, -14.965], [-4.647, 2.327, -14.428], [-0.816, 0.885, -14.36], [-2.262, 2.984, -14.192], [1.588, 1.617, -14.163], [0.687, 5.275, -13.766], [-0.618, 7.279, -12.995], [3.047, 6.207, -12.994], [4.604, 4.237, -12.805], [-3.974, 4.508, -12.881], [-0.105, 2.807, -12.768], [-1.528, 4.807, -12.665], [2.128, 3.844, -12.537], [4.617, 4.404, -10.49], [-1.52, 4.472, -10.439], [1.545, 4.392, -10.426], [-3.086, 1.741, -10.41], [-0.037, 7.129, -10.391], [-0.025, 1.831, -10.327], [-4.594, 4.431, -10.33], [1.512, 6.203, -9.814], [-1.543, 0.862, -9.8], [-6.163, 3.579, -9.777], [-3.054, 3.527, -9.777], [-1.543, 6.236, -9.746], [3.104, 3.538, -9.736], [-0.007, 3.582, -9.7], [1.525, 6.212, -7.897], [-1.538, 0.877, -7.889], [-1.54, 6.223, -7.873], [-3.061, 3.54, -7.881], [3.088, 3.548, -7.862], [-6.155, 3.566, -7.866], [0.0, 3.566, -7.848], [-4.615, 2.662, -7.262], [3.072, 5.331, -7.258], [-0.0, 0.006, -7.246], [-1.534, 2.652, -7.244], [-3.068, 5.319, -7.242], [-0.003, 5.339, -7.234], [1.543, 2.67, -7.232], [-4.615, 2.663, -5.36], [-3.072, 5.324, -5.352], [-1.539, 2.659, -5.353], [0.0, 5.334, -5.349], [0.0, 0.002, -5.353], [1.54, 2.665, -5.347], [3.075, 5.331, -5.358], [-6.152, 3.552, -4.718], [3.08, 3.554, -4.72], [-3.077, 3.55, -4.72], [-1.538, 6.219, -4.716], [-1.539, 0.886, -4.718], [-0.001, 3.554, -4.718], [1.54, 6.218, -4.718], [-6.153, 3.553, -2.831], [3.077, 3.553, -2.831], [-3.077, 3.553, -2.831], [-1.538, 6.217, -2.831], [-1.538, 0.888, -2.831], [0.0, 3.553, -2.831], [1.538, 6.217, -2.831], [0.0, 1.776, -2.204], [1.538, 4.441, -2.204], [-4.615, 4.441, -2.204], [4.615, 4.441, -2.204], [-3.077, 1.776, -2.204], [-1.538, 4.441, -2.204], [0.0, 7.105, -2.204], [0.0, 1.776, -0.317], [1.538, 4.441, -0.317], [-4.615, 4.441, -0.317], [4.615, 4.441, -0.317], [-3.077, 1.776, -0.317], [-1.538, 4.441, -0.317], [0.0, 7.105, -0.317], [-4.615, 2.664, 0.307], [-3.077, 5.329, 0.307], [-1.538, 2.664, 0.307], [0.0, 5.329, 0.307], [0.0, 0.0, 0.307], [1.538, 2.664, 0.307], [3.077, 5.329, 0.307], [-4.615, 2.664, 2.2], [-3.077, 5.329, 2.2], [-1.538, 2.664, 2.2], [0.0, 5.329, 2.2], [0.0, 0.0, 2.2], [1.538, 2.664, 2.2], [3.077, 5.329, 2.2], [0.0, 1.776, 2.831], [1.538, 4.441, 2.831], [-4.615, 4.441, 2.831], [4.615, 4.441, 2.831], [-3.077, 1.776, 2.831], [-1.538, 4.441, 2.831], [0.0, 7.105, 2.831], [-0.002, 1.778, 4.725], [1.524, 4.442, 4.716], [-4.624, 4.441, 4.72], [4.621, 4.45, 4.721], [-3.072, 1.772, 4.724], [-1.54, 4.431, 4.726], [0.005, 7.112, 4.721], [-6.166, 3.559, 5.364], [3.066, 3.566, 5.304], [-3.088, 3.545, 5.344], [-1.525, 6.214, 5.326], [-1.527, 0.898, 5.372], [-0.006, 3.539, 5.376], [1.541, 6.216, 5.347], [3.063, 3.579, 7.167], [-1.525, 6.209, 7.203], [1.551, 6.209, 7.239], [-3.105, 3.553, 7.234], [-6.182, 3.557, 7.273], [-0.007, 3.521, 7.294], [-1.532, 0.907, 7.286], [-3.094, 5.35, 7.726], [-4.66, 2.653, 7.846], [0.026, 5.301, 7.847], [3.098, 5.346, 7.851], [1.58, 2.676, 7.905], [-1.546, 7.945, 7.911], [-1.599, 2.698, 7.956], [-3.267, 5.672, 9.527], [-4.871, 2.65, 9.691], [0.132, 5.082, 9.692], [3.418, 5.269, 9.732], [1.904, 2.775, 9.841], [-1.659, 7.599, 9.839], [-1.904, 2.899, 9.912], [-1.692, 5.186, 10.892], [-3.992, 4.182, 10.95], [-6.483, 3.671, 10.997], [-0.012, 3.177, 10.983], [-3.48, 1.698, 11.054], [1.821, 4.736, 11.104], [-1.214, 1.066, 11.138], [0.19, 6.695, 11.148], [-2.094, 3.427, 12.479], [1.898, 2.586, 12.63], [-3.399, 5.678, 12.999], [0.25, 4.422, 13.125], [-6.68, 2.65, 13.387], [-2.888, 1.227, 13.444], [-0.431, 1.99, 13.638], [-4.298, 3.39, 13.697], [2.493, 4.327, 14.372], [-1.362, 5.7, 14.423], [4.9, 5.022, 14.671], [1.033, 6.373, 14.744], [1.677, 1.984, 15.075], [-2.17, 3.307, 15.076], [0.229, 4.029, 15.606], [-3.614, 5.361, 15.546], [-0.69, 7.607, 16.103], [3.153, 6.255, 16.092], [-0.594, 1.663, 16.325], [-4.435, 3.006, 16.349], [-1.511, 5.256, 16.95], [2.355, 3.924, 16.926], [4.756, 4.66, 17.265], [0.908, 5.998, 17.288], [1.521, 1.567, 17.77], [-2.322, 2.886, 17.786], [-3.772, 4.903, 18.192], [0.062, 3.568, 18.192], [-0.819, 7.25, 18.622], [3.03, 5.906, 18.623], [-0.738, 1.281, 18.931], [-4.569, 2.61, 18.95], [-1.664, 4.802, 19.558], [2.181, 3.471, 19.512], [4.608, 4.208, 19.844], [0.741, 5.554, 19.843], [-2.46, 2.51, 20.393], [-6.306, 3.832, 20.334], [-3.923, 4.536, 20.788], [-0.052, 3.228, 20.76]]}}, {"contact_face": "(100)", "contact_strains_percent": [3.0, 1.1], "area_angstrom2": 49.2, "formula": "C48Ni42Sb13Si54", "electron_barrier_eV": 0.42, "hole_barrier_eV": 2.49, "interface_energy_J_per_m2": 1.38, "rough_electron_barrier_at_the_opposite_face_eV": 1.21, "k_mesh": [6, 4, 1], "largest_force_eV_per_angstrom": 0.081, "relaxation_settled": true, "thickest_mixed_layer_angstrom": 0.0, "contact_atoms": 55, "contact_atoms_over_3.6_angstrom_from_the_semiconductors": 38, "structure_from_the_learned_potential": {"lattice_angstrom": [[4.615, 2.664, 0.0], [-4.615, 7.993, 0.0], [0.069, 2.165, 36.566]], "species": ["Sb", "Ni", "Ni", "Ni", "Sb", "Ni", "Ni", "Ni", "Sb", "Sb", "Ni", "Ni", "Ni", "Ni", "Ni", "Ni", "Si", "Si", "Si", "Si", "Si", "Si", "C", "C", "C", "C", "C", "C", "Si", "Si", "Si", "Si", "Si", "Si", "C", "C", "C", "C", "C", "C", "Si", "Si", "Si", "Si", "Si", "Si", "C", "C", "C", "C", "C", "C", "Si", "Si", "Si", "Si", "Si", "Si", "C", "C", "C", "C", "C", "C", "Si", "Si", "Si", "Si", "Si", "Si", "C", "C", "C", "C", "C", "C", "Si", "Si", "Si", "Si", "Si", "Si", "C", "C", "C", "C", "C", "C", "Si", "Si", "Si", "Si", "Si", "Si", "C", "C", "C", "C", "C", "C", "Si", "Si", "Si", "Si", "Si", "Si", "C", "C", "C", "C", "C", "C", "Si", "Si", "Si", "Si", "Si", "Si", "Ni", "Ni", "Ni", "Ni", "Ni", "Ni", "Ni", "Sb", "Ni", "Ni", "Ni", "Sb", "Sb", "Ni", "Ni", "Sb", "Sb", "Ni", "Ni", "Ni", "Ni", "Ni", "Ni", "Ni", "Ni", "Ni", "Ni", "Ni", "Ni", "Sb", "Sb", "Sb", "Sb", "Ni", "Ni", "Ni", "Ni", "Ni", "Ni"], "cartesian_positions_angstrom": [[2.316, 2.106, -14.766], [0.005, 8.837, -14.826], [2.365, 4.805, -14.853], [0.074, 3.516, -14.827], [0.129, 6.104, -14.712], [-2.219, 7.511, -14.8], [-2.245, 4.757, -14.76], [0.096, 0.754, -14.711], [-3.103, 6.294, -12.796], [-0.776, 2.282, -12.799], [-0.897, 10.128, -12.691], [-0.687, 7.535, -12.678], [1.548, 3.706, -12.682], [-0.797, 4.87, -12.622], [1.528, 6.243, -12.15], [1.497, 0.928, -12.069], [-1.492, 9.798, -10.494], [-0.054, 7.112, -10.482], [1.517, 4.394, -10.48], [-1.499, 4.468, -10.431], [-0.004, 1.777, -10.291], [-3.082, 7.1, -10.278], [1.532, 6.215, -9.855], [-3.052, 8.895, -9.779], [3.07, 3.554, -9.753], [-0.008, 8.876, -9.746], [-1.541, 6.22, -9.728], [-0.001, 3.552, -9.73], [1.538, 6.219, -7.923], [-0.005, 8.878, -7.865], [3.072, 3.554, -7.869], [-0.002, 3.558, -7.854], [-1.535, 6.214, -7.852], [-3.067, 8.889, -7.856], [1.536, 7.985, -7.258], [3.067, 5.334, -7.259], [-4.611, 7.998, -7.253], [0.011, 5.336, -7.254], [1.538, 2.666, -7.242], [-1.541, 7.994, -7.24], [-3.076, 5.324, -5.356], [-1.538, 7.994, -5.345], [-1.543, 2.668, -5.357], [0.007, 5.333, -5.354], [0.002, 0.002, -5.351], [1.539, 2.665, -5.346], [0.002, 8.882, -4.723], [1.539, 0.889, -4.718], [1.54, 6.218, -4.718], [-1.538, 6.215, -4.724], [3.078, 3.554, -4.723], [-0.001, 3.554, -4.724], [0.0, 8.882, -2.831], [1.538, 0.888, -2.831], [1.538, 6.217, -2.831], [-1.538, 6.217, -2.831], [3.077, 3.553, -2.831], [0.0, 3.553, -2.831], [-1.538, 9.77, -2.204], [0.0, 1.776, -2.204], [0.0, 7.105, -2.204], [-3.077, 7.105, -2.204], [1.538, 4.441, -2.204], [-1.538, 4.441, -2.204], [-1.538, 9.77, -0.317], [0.0, 1.776, -0.317], [0.0, 7.105, -0.317], [-3.077, 7.105, -0.317], [1.538, 4.441, -0.317], [-1.538, 4.441, -0.317], [-3.077, 5.329, 0.307], [-1.538, 7.993, 0.307], [-1.538, 2.664, 0.307], [0.0, 5.329, 0.307], [0.0, 0.0, 0.307], [1.538, 2.664, 0.307], [-3.077, 5.329, 2.2], [-1.538, 7.993, 2.2], [-1.538, 2.664, 2.2], [0.0, 5.329, 2.2], [0.0, 0.0, 2.2], [1.538, 2.664, 2.2], [-1.538, 9.77, 2.831], [0.0, 1.776, 2.831], [0.0, 7.105, 2.831], [-3.077, 7.105, 2.831], [1.538, 4.441, 2.831], [-1.538, 4.441, 2.831], [-1.533, 9.765, 4.708], [0.006, 1.772, 4.714], [0.002, 7.107, 4.708], [-3.072, 7.108, 4.71], [1.529, 4.436, 4.708], [-1.546, 4.438, 4.713], [0.007, 8.883, 5.351], [1.554, 0.882, 5.371], [1.529, 6.21, 5.354], [-1.536, 6.223, 5.345], [3.074, 3.551, 5.324], [-0.013, 3.546, 5.356], [3.065, 3.554, 7.183], [-1.526, 6.227, 7.217], [0.024, 8.894, 7.226], [1.519, 6.201, 7.231], [-0.038, 3.538, 7.236], [-3.047, 8.874, 7.264], [1.529, 2.665, 7.824], [-0.002, 0.021, 7.834], [-3.051, 5.326, 7.841], [-0.03, 5.314, 7.872], [3.033, 5.299, 7.876], [-1.478, 7.998, 7.93], [1.528, 2.804, 9.667], [4.408, 2.853, 9.675], [-2.897, 5.287, 9.705], [-0.229, 5.308, 9.751], [-0.978, 7.909, 9.788], [2.857, 5.098, 9.769], [0.341, 9.219, 11.025], [0.031, 1.978, 11.009], [-1.724, 6.364, 11.179], [1.157, 4.396, 11.144], [0.662, 6.788, 11.162], [-1.384, 4.001, 11.217], [2.962, 2.687, 11.348], [-2.766, 8.496, 11.763], [-0.067, 5.517, 13.155], [0.176, 2.99, 13.276], [0.026, 0.27, 13.409], [2.491, 4.458, 13.34], [0.299, 8.103, 13.465], [-2.126, 6.928, 13.602], [2.507, 1.795, 13.682], [-0.727, 4.4, 15.389], [-3.02, 8.405, 15.565], [1.599, 5.74, 15.438], [-0.636, 9.707, 15.602], [-0.65, 6.993, 15.561], [1.596, 3.098, 15.522], [-2.958, 5.674, 15.574], [-0.666, 1.721, 15.472], [0.113, 5.646, 17.565], [2.421, 1.701, 17.614], [-2.195, 4.32, 17.574], [0.094, 0.366, 17.631], [-2.162, 6.959, 17.623], [0.128, 2.976, 17.584], [0.141, 8.274, 17.645], [2.444, 4.314, 17.585], [-0.674, 4.385, 19.664], [-2.99, 8.39, 19.699], [1.612, 5.73, 19.648], [-0.686, 9.724, 19.689], [-0.675, 7.02, 19.718], [1.624, 3.015, 19.689], [-2.957, 5.689, 19.7], [-0.672, 1.712, 19.703]]}, "structure_relaxed_in_r2scan": {"lattice_angstrom": [[4.615, 2.664, 0.0], [-4.615, 7.993, 0.0], [0.058, 2.149, 36.551]], "species": ["Sb", "Ni", "Ni", "Ni", "Sb", "Ni", "Ni", "Ni", "Sb", "Sb", "Ni", "Ni", "Ni", "Ni", "Ni", "Ni", "Si", "Si", "Si", "Si", "Si", "Si", "C", "C", "C", "C", "C", "C", "Si", "Si", "Si", "Si", "Si", "Si", "C", "C", "C", "C", "C", "C", "Si", "Si", "Si", "Si", "Si", "Si", "C", "C", "C", "C", "C", "C", "Si", "Si", "Si", "Si", "Si", "Si", "C", "C", "C", "C", "C", "C", "Si", "Si", "Si", "Si", "Si", "Si", "C", "C", "C", "C", "C", "C", "Si", "Si", "Si", "Si", "Si", "Si", "C", "C", "C", "C", "C", "C", "Si", "Si", "Si", "Si", "Si", "Si", "C", "C", "C", "C", "C", "C", "Si", "Si", "Si", "Si", "Si", "Si", "C", "C", "C", "C", "C", "C", "Si", "Si", "Si", "Si", "Si", "Si", "Ni", "Ni", "Ni", "Ni", "Ni", "Ni", "Ni", "Sb", "Ni", "Ni", "Ni", "Sb", "Sb", "Ni", "Ni", "Sb", "Sb", "Ni", "Ni", "Ni", "Ni", "Ni", "Ni", "Ni", "Ni", "Ni", "Ni", "Ni", "Ni", "Sb", "Sb", "Sb", "Sb", "Ni", "Ni", "Ni", "Ni", "Ni", "Ni"], "cartesian_positions_angstrom": [[2.306, 2.121, -14.76], [0.022, 8.836, -14.845], [2.389, 4.805, -14.876], [0.067, 3.512, -14.827], [0.137, 6.103, -14.702], [-2.195, 7.503, -14.797], [-2.24, 4.736, -14.765], [0.106, 0.736, -14.715], [-3.08, 6.269, -12.82], [-0.752, 2.236, -12.804], [-0.894, 10.096, -12.706], [-0.646, 7.521, -12.686], [1.547, 3.74, -12.692], [-0.802, 4.85, -12.618], [1.564, 6.265, -12.15], [1.494, 0.828, -11.99], [-1.485, 9.805, -10.498], [-0.056, 7.115, -10.481], [1.516, 4.398, -10.478], [-1.5, 4.467, -10.424], [-0.018, 1.788, -10.283], [-3.087, 7.092, -10.276], [1.529, 6.216, -9.838], [-3.054, 8.902, -9.772], [3.065, 3.554, -9.745], [-0.011, 8.876, -9.74], [-1.544, 6.22, -9.726], [-0.002, 3.556, -9.722], [1.537, 6.22, -7.916], [-0.008, 8.878, -7.867], [3.07, 3.554, -7.87], [-0.002, 3.56, -7.854], [-1.537, 6.216, -7.855], [-3.071, 8.889, -7.862], [1.535, 7.988, -7.248], [3.067, 5.334, -7.249], [-4.613, 7.997, -7.245], [0.008, 5.337, -7.244], [1.537, 2.665, -7.234], [-1.543, 7.996, -7.234], [-3.078, 5.324, -5.355], [-1.54, 7.995, -5.345], [-1.544, 2.668, -5.355], [0.004, 5.333, -5.352], [-0.0, 0.002, -5.351], [1.538, 2.664, -5.345], [0.001, 8.882, -4.717], [1.537, 0.888, -4.713], [1.538, 6.218, -4.712], [-1.539, 6.217, -4.718], [3.076, 3.555, -4.717], [-0.002, 3.554, -4.718], [0.0, 8.882, -2.831], [1.538, 0.888, -2.831], [1.538, 6.217, -2.831], [-1.538, 6.217, -2.831], [3.077, 3.553, -2.831], [0.0, 3.553, -2.831], [-1.538, 9.77, -2.204], [0.0, 1.776, -2.204], [0.0, 7.105, -2.204], [-3.077, 7.105, -2.204], [1.538, 4.441, -2.204], [-1.538, 4.441, -2.204], [-1.538, 9.77, -0.317], [0.0, 1.776, -0.317], [0.0, 7.105, -0.317], [-3.077, 7.105, -0.317], [1.538, 4.441, -0.317], [-1.538, 4.441, -0.317], [-3.077, 5.329, 0.307], [-1.538, 7.993, 0.307], [-1.538, 2.664, 0.307], [0.0, 5.329, 0.307], [0.0, 0.0, 0.307], [1.538, 2.664, 0.307], [-3.077, 5.329, 2.2], [-1.538, 7.993, 2.2], [-1.538, 2.664, 2.2], [0.0, 5.329, 2.2], [0.0, 0.0, 2.2], [1.538, 2.664, 2.2], [-1.538, 9.77, 2.831], [0.0, 1.776, 2.831], [0.0, 7.105, 2.831], [-3.077, 7.105, 2.831], [1.538, 4.441, 2.831], [-1.538, 4.441, 2.831], [-1.533, 9.771, 4.714], [0.007, 1.777, 4.72], [0.003, 7.113, 4.713], [-3.07, 7.114, 4.715], [1.53, 4.443, 4.715], [-1.543, 4.445, 4.72], [0.01, 8.89, 5.347], [1.556, 0.888, 5.369], [1.532, 6.218, 5.352], [-1.534, 6.232, 5.343], [3.076, 3.558, 5.324], [-0.012, 3.551, 5.358], [3.069, 3.568, 7.189], [-1.524, 6.239, 7.222], [0.03, 8.905, 7.23], [1.52, 6.214, 7.24], [-0.038, 3.547, 7.248], [-3.044, 8.89, 7.272], [1.536, 2.683, 7.824], [0.0, 0.034, 7.83], [-3.045, 5.341, 7.843], [-0.032, 5.326, 7.864], [3.03, 5.306, 7.887], [-1.472, 8.014, 7.927], [1.542, 2.802, 9.67], [4.446, 2.847, 9.679], [-2.901, 5.29, 9.713], [-0.208, 5.326, 9.745], [-0.941, 7.905, 9.781], [2.852, 5.125, 9.792], [0.346, 9.216, 11.052], [0.039, 1.986, 10.996], [-1.71, 6.386, 11.148], [1.16, 4.392, 11.147], [0.675, 6.78, 11.178], [-1.363, 4.044, 11.21], [2.992, 2.7, 11.33], [-2.754, 8.501, 11.754], [-0.071, 5.487, 13.156], [0.095, 2.952, 13.286], [0.029, 0.271, 13.369], [2.433, 4.407, 13.359], [0.27, 8.07, 13.464], [-2.182, 6.888, 13.575], [2.543, 1.749, 13.68], [-0.742, 4.363, 15.374], [-3.026, 8.384, 15.558], [1.584, 5.712, 15.446], [-0.622, 9.705, 15.598], [-0.676, 6.963, 15.532], [1.582, 3.067, 15.51], [-2.971, 5.639, 15.564], [-0.685, 1.686, 15.464], [0.089, 5.629, 17.555], [2.426, 1.688, 17.601], [-2.208, 4.298, 17.562], [0.089, 0.357, 17.633], [-2.163, 6.931, 17.604], [0.126, 2.941, 17.567], [0.126, 8.255, 17.633], [2.423, 4.304, 17.577], [-0.668, 4.345, 19.639], [-2.979, 8.355, 19.681], [1.586, 5.718, 19.633], [-0.694, 9.72, 19.672], [-0.673, 7.006, 19.715], [1.623, 2.977, 19.683], [-2.952, 5.668, 19.681], [-0.687, 1.689, 19.691]]}}], "notes_on_the_results": {"notes": ["the search could add or remove atoms at the chemical potentials given, as if from a reservoir, and the interface energy includes what that gained; had the two crystals been their only source, with pure elements left over, the same cells would give 1.47 J/m², or less if those elements reacted in turn"]}, "run_times": ["structure search with the learned potential PET-MAD, 4 runs (101 to 229 atoms): 483 to 1,229 s each on 16 vCPUs (AMD EPYC).", "r²SCAN relaxation in our DFT code, 4 runs (101 to 229 atoms): 66 to 688 s each on 16 vCPUs (Intel Xeon).", "r²SCAN single point in our DFT code (101 atoms): 642 s on 16 vCPUs (Intel Xeon).", "r²SCAN single point in our DFT code, 3 runs (157 to 229 atoms): 150 to 533 s each on 16 vCPUs (Intel Xeon)."]}